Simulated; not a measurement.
{"formula": "Ca2ScPd4Sn3", "space_group": "P-4m2", "property": "relaxed structure and formation energy", "method": {"name": "r²SCAN", "program": "dft", "known_error": "On alloys and other crystals with few anions or none in our tests, it missed measured formation enthalpies by 0.05 eV per atom and volumes by 1.5% on average. Its competing phases and elements may have used any of our builds. Put on one zero, their energies agreed within 0.13 meV per atom in nine of ten, but about one magnetic run in fifty ended in another state."}, "notes": ["A learned potential took the relaxation's first steps, and DFT finished it. No distortion of lower symmetry was looked for, except any that an order of spins or orbitals brings, so the crystal may be unstable against one.", "The values with spin–orbit coupling rest on a further run, with no atom moved. All the others leave it out.", "The hull is built from a list of measured and predicted phases of these elements, in the same method. Most of those were relaxed by a learned potential and then loosely by DFT, which in a few left the potential's cell as it was.", "In our tests the cohesive energies of 22 transition metals missed by 0.4 eV per atom on average, and a compound carries its elements' errors in proportion.", "The states at the Fermi level are averaged over about 0.1 eV.", "A label such as Pd1 counts that element's sites, in the structure's order.", "Our list of phases has no other structure of this formula, so none was compared.", "r²SCAN puts grey tin, the reference for Sn, about 0.1 eV per atom too far below white tin, the metal (against the real difference in Mehl et al., arXiv:2010.07168). So a metal's formation energy can be about 0.1 eV too high for each Sn atom, as our fit to measured intermetallics also finds, with a wide scatter. That changes its energy above the hull only where elemental Sn is a competing phase."], "structure": {"cell": {"a": 4.449, "c": 11.206}, "sites": [["Ca", "2g", 0, 0.5, 0.2645], ["Sc", "1a", 0, 0, 0], ["Pd", "1c", 0.5, 0.5, 0.5], ["Pd", "1d", 0, 0, 0.5], ["Pd", "2g", 0, 0.5, 0.8598], ["Sn", "1b", 0.5, 0.5, 0], ["Sn", "2g", 0, 0.5, 0.6281]], "relaxed_in": "r²SCAN", "before_relaxation": {"source": "a calculated one from the Alexandria database", "space_group": "P-4m2", "cell": {"a": 4.38, "c": 11.698}, "sites": [["Ca", "2g", 0, 0.5, 0.2592], ["Sc", "1a", 0, 0, 0], ["Pd", "1c", 0.5, 0.5, 0.5], ["Pd", "1d", 0, 0, 0.5], ["Pd", "2g", 0, 0.5, 0.857], ["Sn", "1b", 0.5, 0.5, 0], ["Sn", "2g", 0, 0.5, 0.632]]}}, "values": {"formation_energy_eV_per_atom": -0.768, "energy_above_hull_meV_per_atom": 92, "cohesive_energy_eV_per_atom": 4.21, "band_gap_eV": 0.0, "states_at_fermi_level_per_eV_per_atom": 0.46, "unenhanced_sommerfeld_coefficient_mJ_per_K2_per_mol_of_atoms": 1.08, "density_g_per_cm3": 6.79, "volume_Å3_per_atom": 22.18, "magnetic_order": "none", "formation_energy_with_spin_orbit_eV_per_atom": -0.765, "band_gap_with_spin_orbit_eV": 0.0, "states_at_fermi_level_with_spin_orbit_per_eV_per_atom": 0.46, "dimensions_of_bonding": 3, "is_polar": false, "nearest_neighbours_Å": {"Pd–Sn": 2.6, "Sc–Pd": 2.72, "Ca–Sn": 3.37}, "neighbours": {"Ca": "6 Sn (4 at 3.37 and 2 at 3.71 Å), 8 Pd (4 at 3.44 and 4 at 3.45 Å) and 2 Sc at 3.71 Å [1 more Sn at 4.08 Å]", "Sc": "4 Pd at 2.72 Å, 4 Sn at 3.15 Å and 4 Ca at 3.71 Å [distorted cuboctahedron]", "Pd1 and Pd2": "4 Sn at 2.65 Å, 4 Pd at 3.15 Å and 4 Ca at 3.45 Å", "Pd3": "3 Sn (1 at 2.60 and 2 at 2.72 Å), 2 Sc at 2.72 Å and 4 Ca at 3.44 Å", "Sn1": "4 Pd at 2.72 Å, 4 Sc at 3.15 Å and 4 Ca at 3.71 Å [distorted cuboctahedron]", "Sn2": "5 Pd (1 at 2.60 and 4 at 2.65 Å) and 4 Ca at 3.37 Å"}, "lowest_mixture_of_other_formulas": [{"formula": "CaPdSn", "space_group": "Pnma", "share_of_atoms": 0.6, "formation_energy_eV_per_atom": -0.843, "structure_is_from": "the Materials Project"}, {"formula": "ScPd2Sn", "space_group": "Fm-3m", "share_of_atoms": 0.4, "formation_energy_eV_per_atom": -0.888, "structure_is_from": "the Materials Project"}], "energy_above_that_mixture_meV_per_atom": 92}, "notes_on_the_results": {"notes": ["The formation energy is relative to fcc Ca, hcp Sc (ferromagnetic in r²SCAN, unlike the real metal; the moments lower that metal by about 40 meV per Sc atom), fcc Pd (ferromagnetic in r²SCAN, unlike the real metal; the moments lower that metal by about 10 meV per Pd atom) and grey Sn.", "No lower state came from starting with parallel spins."]}, "run_times": {"relaxation_and_ground_state": ["The learned potential PET-MAD, first guess at the structure, which DFT may not use (10 atoms): 12 s on 4 vCPUs (AMD EPYC).", "r²SCAN single point, 5 runs (10 atoms): from 12 s (144 k-points, light settings) to 26 s (384 k-points) on 4 vCPUs (Intel Xeon), summing to 97 s.", "r²SCAN relaxation, 2 runs (10 atoms): 9 s (196 k-points, 5 steps) and 18 s (384 k-points, 4 steps) on 16 vCPUs.", "r²SCAN single point with band energies (10 atoms, 196 k-points, bands at 121 k-points): 12 s on 16 vCPUs (AMD EPYC).", "r²SCAN single point with density of states (10 atoms, 147 k-points, 1,176-point k-mesh for the density of states): 23 s on 16 vCPUs (Intel Xeon).", "r²SCAN+SOC single point with density of states (10 atoms, 147 k-points, 1,176-point k-mesh for the density of states): 31 s on 16 vCPUs (AMD EPYC).", "Together these used 32 vCPU-minutes."]}}